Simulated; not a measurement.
{"formula": "Cs2Li2B2P4O15", "space_group": "P-1", "property": "band gap", "method": {"name": "HSE06, without phonons or spin–orbit coupling, but for the values that name the coupling", "program": "dft"}, "notes": ["Coordinates of k are in the reciprocal axes of the conventional cell."], "structure": {"cell": {"a": 7.074, "b": 7.817, "c": 13.988, "alpha": 86.57, "beta": 76.32, "gamma": 66.51}, "sites": [["Cs", "2i", 0.1004, 0.2404, 0.3483], ["Cs", "2i", 0.2816, 0.8159, 0.8638], ["Li", "2i", 0.2189, 0.2234, 0.0103], ["Li", "2i", 0.2854, 0.2553, 0.7773], ["B", "2i", 0.1366, 0.7192, 0.2835], ["B", "2i", 0.4616, 0.7554, 0.5094], ["P", "2i", 0.1672, 0.5791, 0.1065], ["P", "2i", 0.2642, 0.1109, 0.5963], ["P", "2i", 0.3477, 0.8419, 0.1271], ["P", "2i", 0.4864, 0.5253, 0.3566], ["O", "2i", 0.0328, 0.6764, 0.0367], ["O", "2i", 0.0192, 0.1944, 0.6264], ["O", "2i", 0.0386, 0.6665, 0.2147], ["O", "2i", 0.215, 0.9953, 0.0728], ["O", "2i", 0.2294, 0.8522, 0.2391], ["O", "2i", 0.2559, 0.371, 0.1065], ["O", "2i", 0.2998, 0.5465, 0.3094], ["O", "2i", 0.3135, 0.9516, 0.5207], ["O", "2i", 0.3188, 0.2643, 0.5324], ["O", "2i", 0.3295, 0.4595, 0.7153], ["O", "2i", 0.3659, 0.642, 0.0895], ["O", "2i", 0.3704, 0.0544, 0.6798], ["O", "2i", 0.3873, 0.6653, 0.4461], ["O", "2i", 0.4303, 0.1745, 0.8816], ["O", "2i", 0.4457, 0.6771, 0.6067]], "relaxed_in": "r²SCAN", "starting_structure": "a calculated one from the Materials Project"}, "values": {"band_gap_eV": 7.35, "gap_type": "indirect", "valence_top_at": "zone-boundary point k = (0.5, 0, 0.5)", "conduction_bottom_at": "Γ", "least_direct_gap_eV": 7.41, "least_direct_gap_at": "Γ", "band_gap_with_spin_orbit_eV": 7.35}, "ground_state": {"method": "r²SCAN", "program": "dft", "energy_above_hull_meV_per_atom": 0, "band_gap_eV": 6.26, "magnetic_order": "none"}, "notes_on_the_results": {"notes": ["Spin–orbit coupling doesn't change the gap in r²SCAN on this structure, and so is taken not to change HSE06's."], "on_the_method": {"known_error": "In our tests on 19 crystals other than halides to which it gave over 6 eV, HSE06 missed the measured gap, mostly an edge of absorption, by 0.65 eV on average, and was usually too narrow."}}, "run_times": {"this_property": ["HSE06 single point with band energies (50 atoms, 12 k-points, bands at 6 k-points): 39 s on 32 vCPUs (AMD EPYC).", "r²SCAN+SOC single point with band energies (50 atoms, 18 k-points, with a search for the band edges over many further k-points): 46 s on 16 vCPUs (AMD EPYC).", "Together these used 33 vCPU-minutes.", "Of these, the runs added for a study of the band edges with spin–orbit coupling (methods run: r²SCAN+SOC) used 12 vCPU-minutes.", "A calculation may also rest on runs that weren't added for it."]}}